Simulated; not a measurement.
{"formula": "PuHI2", "space_group": "R3m", "property": "Bader charges", "method": {"name": "r²SCAN+rVV10, with Bader's analysis of the density", "program": "our DFT code", "known_error": "In our tests on over 100 crystals, our DFT code's and VASP's mean charges of an element differed by 0.01 e in the median, and by about 0.3 e at most, in perchlorates, where our DFT code's match a calculation with all the electrons."}, "notes": ["A Bader charge is not an oxidation state: in a salt it's usually smaller, and in an alloy it also counts how the atoms share the space.", "Our own script averages the atoms' charges, and gives any maximum of the density on a bond between two like atoms of a non-metal or metalloid to those atoms.", "The values leave out spin–orbit coupling.", "The remaining notes are on the crystal's structure and ground state.", "A partly filled 5f shell has several states in r²SCAN, and a calculation can end in one that is up to 0.1 eV per atom above the lowest, with another gap and another ranking of the magnetic orders.", "r²SCAN puts the filled 5f levels of plutonium too high and the empty ones too low, so the real gap may be much wider than r²SCAN's, as it was by 1.5 to 2 eV in our tests of three dioxides.", "With spin–orbit coupling a gap in r²SCAN+rVV10 is usually too narrow, so it needn't be nearer the real one than the gap without.", "r²SCAN+rVV10 can choose the wrong magnetic order, or give one to a crystal that really has none."], "caution": "The crystal's structure or ground state is in some doubt; see the notes after the results.", "structure": {"cell": {"a": 4.068, "c": 23.235}, "sites": [["Pu", "3a", 0, 0, 0], ["H", "3a", 0, 0, 0.3333], ["I", "3a", 0, 0, 0.5741], ["I", "3a", 0, 0, 0.7591]], "relaxed_in": "r²SCAN+rVV10", "starting_structure": "a calculated one from the Alexandria database"}, "values": {"mean_charges_e": {"Pu": 1.71, "H": -0.58, "I": -0.56}, "mean_basin_volumes_Å3": {"Pu": 20.3, "H": 7.8, "I": 41.4}}, "ground_state": {"method": "r²SCAN+rVV10", "program": "our DFT code", "energy_above_hull_meV_per_atom": 0, "magnetic_order": "antiferromagnetic"}, "notes_on_the_results": {"notes": ["The remaining notes are on the crystal's structure and ground state.", "The ground state's moments on plutonium are the spins alone, without the orbital moments that spin–orbit coupling brings. The real moments on plutonium, and their order, may be quite different, or they may vanish.", "In its magnetic order, a distortion shifts atoms by up to 0.01 Å, which is averaged out in the structure that is given."]}, "run_times": {"this_property": ["Our DFT code, r²SCAN+rVV10 single point with Bader charges (8 atoms, 168 k-points, spin-polarised): 3.0 min on 16 vCPUs (Intel Xeon)."]}}